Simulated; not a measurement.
{"property": "binding energies and charge levels of a defect pair", "host": "fluorite CaF₂", "formula": "CaF2", "space_group": "Fm-3m", "defect": "Na on a site of Ca next to an interstitial F", "symbol": "Na_Ca–F_i", "method": "The defects' values and the gaps are calculated by DFT, and not measured. The main ones are the hybrid HSE06's, with PBE0's and r²SCAN's beside them where those were obtained. The program is the DFT code (and for some runs version 0.2.0), a plane-wave PAW code, at 420 eV, with one mean-value k-point in each supercell. In every functional the cell is held at r²SCAN's lattice, and the host's sites and the distances between them are r²SCAN's. At each charge r²SCAN relaxed many starts in the small cell (sites, bonds made or broken, spins and random moves), and the best of those in the main cell. HSE06 then relaxed the best few at the charges that might be stable, with further starts where a carrier might settle on one atom. PBE0, whose gap is wider, relaxed HSE06's lowest states again. Charged cells have Kumagai and Oba's correction (Phys. Rev. B 89, 195205), by our own code, with the static permittivity. Band edges are the perfect crystal's in the same functional, a hybrid's from a coarse mesh plus r²SCAN's change to a fine one, and they aren't shifted to the measured gap. As a check of the size, r²SCAN's lowest structures were relaxed again in the large cell. There is no spin–orbit coupling, dispersion term or vibrational energy. Each run's spin is collinear and fixed. Open shells with no net spin were tried only on dangling bonds in a covalent crystal, or where some moments had turned over by themselves. Holes on separate anions were mostly tried only with parallel spins, so their net spin is undecided.", "known_error": "Against 60 measured levels of pairs, most of them in Si and none a deep one in an oxide, this method's HSE06 missed by 0.09 eV on average and by at most 0.42, so close levels or spins may be in the wrong order, and 14 of the 60 came out metastable or at or beyond a band's edge. Against 18 measured binding energies HSE06 missed by 0.21 eV on average and by at most 0.74, nearly always binding too strongly. Other functionals' values weren't checked against measurements. Levels in wide-gap oxides and nitrides are probably less sure, since they move with the share of exact exchange. The large cell moved about 95% of r²SCAN's levels and bindings by 0.09 eV or less, though it tends to move a layered host's further. Searching 61 defects again, with three times the random moves, found a lower state in HSE06 for 5 of them, by 0.2 to 0.5 eV, and at 7 of 183 stable charges.", "definitions": "The two parts are nearest neighbours of their kinds of site, and an interstitial lies beside its partner or on an atom beside it. A binding energy is the separate parts' energy less the pair's, so it's positive where they attract. At a fixed charge the parts share it in the cheapest way that their counted states allow, which may leave a hole (h⁺) or an electron (e⁻) to the crystal. At a given Fermi level each has its own stable charge, and electrons come and go at that level. A neutral defect is the lowest of its neutral state and its charged ones with their carriers given to the crystal, at the band's edge or self-trapped. Each charge has the lowest sites, shape and spin that were found for it, so a level may join states on unlike sites. Levels are thermodynamic. Stable charges, structures and unlabelled values are HSE06's. A level at or just beyond an edge is of a localised state, and may lie inside the real gap, above all where HSE06's is too narrow. Another functional's values are for the same charges, from its own valence band, and may lie outside its own gap. They're left out where no such state was obtained in it, or its lowest isn't counted. A state isn't counted if a carrier has over 30% of its weight spread on the far half of the atoms, so shallow, hydrogen-like levels are missing, and such a donor or acceptor shows as charged across the gap. Nor is one in which the host breaks down at an extreme charge, by joining its anions with more holes than the parts bring or by further atoms leaving their sites, though most that have a milder charge's shape do count, as do most pairs with v_O at +2. Such states weren't searched in full. A state's energy is its cell's less the perfect cell's, with its electrons exchanged at the valence band's top and no reservoir for its atoms. Its nearest atoms are in Å from its middle. An atom's moment is the spin in its share of the cell, which can be a neighbour's dangling bond's. A small v is a vacancy.", "notes_with_values_in_HSE06_unless_they_name_another_method": ["Some of these results are doubtful; see the notes after them."], "band_gap_eV": {"HSE06": 9.45, "PBE0": 10.22, "r2SCAN": 8.03}, "binding_energies": {"at_fixed_charge": [{"reaction": "Na_Ca(0) + F_i(+1) → Na_Ca–F_i(+1)", "binding_eV": {"HSE06": 0.52, "PBE0": 0.52, "r2SCAN": 0.52, "r2SCAN_in_the_large_cell": 0.55}}, {"reaction": "Na_Ca(0) + F_i(0) → Na_Ca–F_i(0)", "binding_eV": {"HSE06": 0.49, "PBE0": 0.49, "r2SCAN": 0.5, "r2SCAN_in_the_large_cell": 0.5}}, {"reaction": "Na_Ca(-1) + F_i(0) → Na_Ca–F_i(-1)", "binding_eV": {"HSE06": 0.22, "PBE0": 0.22, "r2SCAN": 0.22, "r2SCAN_in_the_large_cell": 0.21}}, {"reaction": "Na_Ca(-1) + F_i(-1) → Na_Ca–F_i(-2)", "binding_eV": {"HSE06": -0.38, "PBE0": -0.38, "r2SCAN": -0.38, "r2SCAN_in_the_large_cell": -0.39}}], "by_fermi_level_in_HSE06": [{"fermi_level": "the host's own trapped hole's", "reaction": "Na_Ca(+1) + F_i(+1) + e⁻ → Na_Ca–F_i(+1)", "binding_eV": {"HSE06": 0.24}}, {"fermi_level": "mid-gap", "reaction": "Na_Ca(-1) + F_i(-1) → Na_Ca–F_i(-2)", "binding_eV": {"HSE06": -0.38}}, {"fermi_level": "the conduction band's bottom", "reaction": "Na_Ca(-1) + F_i(-1) → Na_Ca–F_i(-2)", "binding_eV": {"HSE06": -0.38}}], "between_neutral_defects_in_HSE06": {"binding_eV": {"HSE06": 0.49}, "with_their_carriers_in_the_crystal": []}}, "stable_charges_in_HSE06": [1, 0, -1, -2], "charge_transition_levels": [{"transition": "(+1/0)", "above_valence_band_eV": {"HSE06": 0.8, "PBE0": 1.19, "r2SCAN": -0.13, "r2SCAN_in_the_large_cell": -0.09}, "below_conduction_band_in_HSE06_eV": 8.65}, {"transition": "(0/-1)", "above_valence_band_eV": {"HSE06": 1.48, "PBE0": 1.86, "r2SCAN": 0.63, "r2SCAN_in_the_large_cell": 0.62}, "below_conduction_band_in_HSE06_eV": 7.97}, {"transition": "(-1/-2)", "above_valence_band_eV": {"HSE06": 2.57, "PBE0": 2.96, "r2SCAN": 1.61, "r2SCAN_in_the_large_cell": 1.62}, "below_conduction_band_in_HSE06_eV": 6.88}], "parts_alone": {"Na_Ca": {"stable_charges_in_HSE06": [1, 0, -1], "charge_transition_levels": [{"transition": "(+1/0)", "above_valence_band_eV": {"HSE06": 0.68, "PBE0": 1.07, "r2SCAN": -0.22, "r2SCAN_in_the_large_cell": -0.19}, "below_conduction_band_in_HSE06_eV": 8.77}, {"transition": "(0/-1)", "above_valence_band_eV": {"HSE06": 1.2, "PBE0": 1.6, "r2SCAN": 0.35, "r2SCAN_in_the_large_cell": 0.33}, "below_conduction_band_in_HSE06_eV": 8.25}]}, "F_i": {"stable_charges_in_HSE06": [1, 0, -1], "charge_transition_levels": [{"transition": "(+1/0)", "above_valence_band_eV": {"HSE06": 0.77, "PBE0": 1.16, "r2SCAN": -0.15, "r2SCAN_in_the_large_cell": -0.15}, "below_conduction_band_in_HSE06_eV": 8.68}, {"transition": "(0/-1)", "above_valence_band_eV": {"HSE06": 1.97, "PBE0": 2.36, "r2SCAN": 1.01, "r2SCAN_in_the_large_cell": 1.02}, "below_conduction_band_in_HSE06_eV": 7.48}]}}, "states": [{"method": "HSE06", "charge": 1, "stable_for_fermi_levels_eV": [0.0, 0.8], "net_spin_μB": 1, "structure": "One Na lies 0.54 Å from an 8-fold site of Ca, with 8 F at 2.18 to 2.82 Å. One F lies between the sites, with 2 F at 1.49 to 1.90 Å, 1 Na at 2.24 Å and 1 Ca at 2.38 Å. Those two atoms are 2.24 Å apart. Of the host's other atoms, these have drawn apart: Ca–F from 2.35 to 3.13 Å. Its largest moments, in μB, are 0.50 on F and 0.49 on F.", "energy_eV": {"HSE06": -466.485}, "of_which_Kumagai_Oba_correction_eV": 0.179, "nearest_atoms": ["Na -0.88 -0.21 0.66", "F 0.88 0.21 -0.66", "F 0.81 1.69 -0.55", "F 1.09 -1.67 -0.89", "F -1.82 -1.62 2.03", "F -1.81 1.27 2.00", "F -1.77 -1.58 -0.84", "F -1.76 1.28 -0.88", "F 0.93 -1.10 1.86", "Ca 2.51 -0.25 -2.33", "F 0.95 0.83 1.90", "F 1.02 1.22 -3.34", "F 3.58 1.23 -0.80", "Ca -0.50 2.66 -2.28"], "next_state_found": {"method": "HSE06", "higher_by_eV": {"HSE06": 0.15}, "net_spin_μB": 1, "structure": "One Na lies 0.49 Å from an 8-fold site of Ca, with 8 F at 2.15 to 2.69 Å. One F lies between the sites, with 2 F at 1.49 to 1.92 Å, 1 Na at 2.18 Å and 1 Ca at 2.35 Å. Those two atoms are 2.18 Å apart. Of the host's other atoms, these have drawn apart: Ca–F from 2.35 to 3.09 Å. Its largest moments, in μB, are 0.55 on F and 0.44 on F."}}, {"method": "HSE06", "charge": 0, "stable_for_fermi_levels_eV": [0.8, 1.48], "net_spin_μB": 0, "structure": "One Na lies 0.41 Å from an 8-fold site of Ca, with 7 F at 2.18 to 2.58 Å. One F lies 0.96 Å from a 4-fold site of F, with 2 F at 1.48 to 1.94 Å, 1 Na at 2.22 Å and 1 Ca at 2.37 Å. Those two atoms are 2.22 Å apart. Of the host's other atoms, these have drawn apart: Ca–F from 2.35 to 3.11 Å.", "energy_eV": {"HSE06": -465.686}, "of_which_Kumagai_Oba_correction_eV": 0, "nearest_atoms": ["Na -0.76 -0.27 0.76", "F 0.76 0.27 -0.76", "F 0.71 1.75 -0.71", "F 0.98 -1.64 -0.99", "F -1.97 -1.60 1.98", "F -1.92 1.24 1.91", "F 0.87 -1.54 1.86", "F -1.85 -1.55 -0.87", "Ca 2.39 -0.26 -2.39", "F 0.95 1.29 1.87", "F -1.87 1.30 -0.96", "F 0.88 1.22 -3.44", "F 3.44 1.22 -0.88", "Ca -0.65 2.69 -2.37", "Ca 2.37 2.68 0.66"], "next_state_found": {"method": "HSE06", "higher_by_eV": {"HSE06": 0.03}, "net_spin_μB": 0, "structure": "One Na lies 0.39 Å from an 8-fold site of Ca, with 8 F at 2.20 to 2.80 Å. One F lies between the sites, with 2 F at 1.69 to 1.70 Å, 1 Na at 2.21 Å and 1 Ca at 2.30 Å. Those two atoms are 2.21 Å apart. Its largest moments, in μB, are -0.34 on F and 0.34 on F. With opposed moments it may be a broken-symmetry stand-in, in which case the true spin state and the gaps to other spins may differ."}}, {"method": "HSE06", "charge": -1, "stable_for_fermi_levels_eV": [1.48, 2.57], "net_spin_μB": 1, "structure": "One F lies between the sites, with 4 F at 1.91 to 2.42 Å and 3 Ca at 2.54 Å. One Na lies on an 8-fold site of Ca, with 8 F at 2.34 to 2.53 Å. Those two atoms are 4.44 Å apart. Its largest moments, in μB, are 0.58 on F and 0.40 on F.", "energy_eV": {"HSE06": -464.209}, "of_which_Kumagai_Oba_correction_eV": 0.249, "nearest_atoms": ["F -1.28 1.28 1.28", "Na 1.28 -1.28 -1.28", "F -0.18 0.18 0.18", "F 2.63 -2.63 -2.63", "F -0.18 -2.62 -2.62", "F 2.62 0.18 -2.62", "F 2.62 -2.62 0.18", "F -2.98 0.07 0.07", "F -0.06 2.98 0.06", "F -0.06 0.06 2.98", "F -0.20 0.20 -2.56", "F -0.20 -2.56 0.20", "F 2.56 0.20 0.20", "Ca 1.23 1.54 1.54", "Ca -1.54 1.54 -1.23", "Ca -1.54 -1.23 1.54", "F -0.10 2.91 2.91", "F -2.91 2.91 0.10", "F -2.91 0.10 2.91", "F -2.85 2.85 2.85", "Ca -4.20 1.48 1.49", "Ca -1.48 4.21 1.48", "Ca -1.48 1.48 4.21"], "next_state_found": {"method": "HSE06", "higher_by_eV": {"HSE06": 0.07}, "net_spin_μB": 1, "structure": "One Na lies on an 8-fold site of Ca, with 9 F at 2.36 to 2.63 Å. One F lies between the sites, with 4 F at 1.93 to 2.45 Å, 1 Na at 2.52 Å and 2 Ca at 2.52 to 2.53 Å. Those two atoms are 2.52 Å apart. Its largest moments, in μB, are 0.63 on F and 0.35 on F."}}, {"method": "HSE06", "charge": -2, "stable_for_fermi_levels_eV": [2.57, 9.45], "net_spin_μB": 0, "structure": "One F lies between the sites, with 8 F at 2.49 to 2.55 Å and 4 Ca at 2.53 to 2.62 Å. One Na lies on an 8-fold site of Ca, with 8 F at 2.25 to 2.51 Å. Those two atoms are 4.79 Å apart.", "energy_eV": {"HSE06": -461.639}, "of_which_Kumagai_Oba_correction_eV": 0.914, "nearest_atoms": ["F -1.39 1.38 1.38", "Na 1.39 -1.38 -1.38", "F 0.09 -0.09 -0.09", "F 2.77 -2.76 -2.76", "F -0.06 -2.74 -2.74", "F 2.76 -2.77 0.04", "F 2.76 0.04 -2.77", "F 2.79 0.07 0.07", "F -2.81 2.82 2.82", "F -2.80 -0.10 2.81", "F -2.80 2.81 -0.10", "F 0.10 2.80 2.80", "F -0.08 0.09 -2.79", "F -0.08 -2.79 0.09", "F -2.81 -0.09 -0.09", "F 0.09 -0.09 2.80", "F 0.09 2.80 -0.09", "Ca -3.92 1.36 1.36", "Ca -1.36 1.36 3.94", "Ca -1.36 3.94 1.36", "Ca -1.32 -1.24 1.32", "Ca -1.32 1.32 -1.24", "Ca 1.24 1.32 1.32"], "next_state_found": {"method": "HSE06", "higher_by_eV": {"HSE06": 0.13}, "net_spin_μB": 0, "structure": "One F lies between the sites, with 5 Ca at 2.45 to 2.56 Å and 7 F at 2.47 to 2.58 Å. One Na lies on an 8-fold site of Ca, with 9 F at 2.41 to 2.72 Å. Those two atoms are 2.72 Å apart."}}, {"method": "HSE06", "charge": -3, "stable_for_fermi_levels_eV": null, "net_spin_μB": 1, "structure": "One F lies between the sites, with 8 F at 2.48 to 2.54 Å and 4 Ca at 2.48 to 2.60 Å. One F lies between the sites, with 8 F at 2.48 to 2.54 Å and 4 Ca at 2.50 to 2.62 Å. One Na lies on an 8-fold site of Ca, with 7 F at 2.38 to 2.47 Å. A 4-fold site of F is empty, 4.49 Å from the F, 5.85 Å from the F and 2.41 Å from the Na. Its largest moments, in μB, are 0.19 on Ca, 0.16 on Ca, 0.13 on Ca and 0.11 on Na.", "energy_eV": {"HSE06": -451.025}, "of_which_Kumagai_Oba_correction_eV": 1.791}], "search": {"charges_tried": [-4, -3, -2, -1, 0, 1, 2], "r2SCAN_relaxations_in_the_small_cell": 557, "r2SCAN_relaxations_in_the_main_cell": 58, "HSE06_relaxations": 55}, "host_crystal": {"lattice": "relaxed in r²SCAN", "primitive_cell_Å": ["2.7193 -2.7193 0.0000", "-2.7193 0.0000 -2.7193", "2.7193 2.7193 0.0000"], "atoms_Å": ["Ca 0.0000 0.0000 0.0000", "F 1.3596 -1.3596 -1.3596", "F 1.3596 1.3596 -1.3596"], "static_permittivity_in_r2SCAN_xx_yy_zz": [7.2, 7.2, 7.2], "supercells": {"small": {"atoms": 72, "nearest_image_Å": 10.2}, "main": {"atoms": 120, "nearest_image_Å": 12.8, "matrix": [[-4, -3, -1], [-2, 2, 1], [-2, -3, -4]], "k_point": [0.23, -0.23, 0.25]}, "large": {"atoms": 240, "nearest_image_Å": 16.3}}}, "notes_on_the_results": {"notes_with_values_in_HSE06_unless_they_name_another_method": ["F_i(+1) has another spin within 0.1 eV, so its spin is undecided.", "F_i(+1) has more of the host's atoms off their sites than at -1, so its further carriers may be held by the rearranged host as much as by the defect.", "In HSE06 the host traps a hole by itself, 0.40 eV from the band's edge, so a further one that a defect holds no more than 0.05 eV deeper isn't counted."]}, "run_times": ["search of many r²SCAN relaxations, four at a time, in the small cell, 10 runs (72 to 73 atoms): 618 to 2,397 s each on 16 vCPUs (AMD EPYC).", "r²SCAN relaxation, in the main cell, 59 runs: 33 to 357 s each on 8 vCPUs (AMD EPYC, Intel Xeon).", "HSE06 band edges, in the primitive cell (3 atoms): 7 s on 32 vCPUs (AMD EPYC).", "r²SCAN band edges, in the primitive cell, 2 runs (3 atoms): 5 to 17 s each on 32 vCPUs (AMD EPYC).", "HSE06 relaxation, in the main cell, 56 runs: 5 to 24 s each on one H100.", "r²SCAN relaxation, in the large cell, 6 runs: 4 to 14 s each on one H100.", "PBE0 relaxation, in the main cell, 6 runs: 5 to 8 s each on one H100.", "PBE0 band edges, in the primitive cell (3 atoms): 6 s on 32 vCPUs (AMD EPYC)."]}